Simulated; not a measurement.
{"formula": "KCdAcCl6", "space_group": "P-31c", "property": "electric field gradients and quadrupole couplings", "method": {"name": "r²SCAN+rVV10", "program": "dft", "known_error": "In our tests on 74 crystals, 83 quadrupole couplings of various elements lay typically 10% from the measured ones, and within 25% four times in five, though small ones can be far off."}, "notes": ["The gradients are for atoms at rest. Vzz is the tensor's principal value of largest size. A coupling is the size of eQVzz/h, for the isotope's tabulated quadrupole moment Q (Stone, IAEA, INDC(NDS)-0833, 2021).", "We haven't compared a gradient at Ac with measurement, so the known error doesn't cover it.", "The values leave out spin–orbit coupling.", "The remaining notes are on the crystal's structure and ground state.", "The gap of a halide in r²SCAN+rVV10 is typically 25 to 35% too narrow, by our tests."], "structure": {"cell": {"a": 7.182, "c": 12.804}, "sites": [["K", "2b", 0, 0, 0], ["Cd", "2c", "1/3", "2/3", 0.25], ["Ac", "2d", "2/3", "1/3", 0.25], ["Cl", "12i", 0.027, 0.3749, 0.1304]], "relaxed_in": "r²SCAN+rVV10", "starting_structure": "a calculated one from the Alexandria database"}, "values": {"sites": {"K": {"Vzz_1e21_V_per_m2": 0.28, "asymmetry": 0.0, "isotope": "39K", "quadrupole_coupling_size_MHz": 0.409, "highest_NQR_line_MHz": 0.204}, "Cd": {"Vzz_1e21_V_per_m2": -0.172, "asymmetry": 0.0}, "Ac": {"Vzz_1e21_V_per_m2": 13.1, "asymmetry": 0.0}, "Cl": {"Vzz_1e21_V_per_m2": 5.55, "asymmetry": 0.78, "Vzz_axis": "towards a neighbouring Cd", "isotope": "35Cl", "quadrupole_coupling_size_MHz": 11.0, "highest_NQR_line_MHz": 6.01}}}, "ground_state": {"method": "r²SCAN+rVV10", "program": "dft", "energy_above_hull_meV_per_atom": 107, "magnetic_order": "none"}, "notes_on_the_results": {"notes": ["By Löwdin's projections, Cl's p orbital along the axis of Vzz holds 1.82 electrons, and the two across it 1.87 each on average. These counts move charge from anions to cations, so they compare only between sites with like neighbours, and to about 0.03 electron. In our tests an imbalance of under 0.2 electron followed the gradient poorly."]}, "run_times": {"this_property": ["r²SCAN+rVV10 single point with electric field gradients (18 atoms, 75 k-points): 17 s on 16 vCPUs (Intel Xeon).", "r²SCAN+rVV10 single point (18 atoms, 75 k-points): 26 s on 16 vCPUs (Intel Xeon).", "Together these used 11 vCPU-minutes."]}}